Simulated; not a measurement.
{"step": "SiH3* → SiH2* + H*", "face": "δ-Ni₂Si(100)", "about": "Part of a network of reactions for the thermal atomic layer deposition of Ni2Si on itself. The slab was cut from the crystal at rev-vdW-DF2's lattice (a = 5.016, b = 3.715, c = 7.040 Å), and is 6.9 Å thick, with its lowest 44% of atoms held and Ni outermost. In rev-vdW-DF2 it had the lowest surface energy, by only 1 to 3%, of 57 endings of 9 low-index faces that aren't polar, each in its smallest cell, at chemical potentials midway between those of the film's equilibria with its two neighbouring solids. In rev-vdW-DF2's tests of this slab with Cl, CO and an adatom, a finer k-mesh than the energies' moved an energy of adsorption by up to 0.007 eV (0.5%), a wider cell (where the site was the same) by 0.009 eV (0.7%), and more held layers by 0.07 eV (5.0%), where the percentages are of those energies' mean size. The film is taken to be this form of the crystal, though it may grow in another, or be amorphous.", "method": "Plane-wave PAW DFT in our DFT code. rev-vdW-DF2 made the structures and vibrations, from starts that learned potentials proposed, and r²SCAN+rVV10, optB88-vdW and RPBE are single points on those structures. optB88-vdW is close kin to rev-vdW-DF2, so their agreement shows little, and RPBE has no dispersion, so it binds large fragments too weakly. A star marks what is adsorbed. Each fragment is alone in its cell on a clean face, where a film that grows is crowded and rough. Energies are electronic, with no zero-point energy unless they say so. The slab is Ni48Si24, with its lowest 32 atoms held, in a cell of 1.05 nm² by 22.5 Å, with a dipole correction. Its k-mesh is 2×2 shifted for structures and 3×3 for energies, which are extrapolated from a Gaussian smearing of 0.2 eV. Each energy had a search for lower electronic states. rev-vdW-DF2's also tested for a magnet, and the other methods have spin only where it found one. Wavenumbers are with the slab held still, so by the reduced mass the stretch of a bond to one of its atoms is too low, by up to about half where that atom is much the lighter. Reactants and products are each at their lowest found, and apart, from runs that aren't among those timed here. Atoms count as bonded within 1.22 times the sum of their covalent radii plus 0.1 Å, and hollows of different stacking aren't told apart.", "search": "The learned potential PET-MAD began 18 scans and 40 guesses with the bonds half made, and refined the lowest, which it also tried at 24 other places. Another learned potential climbed from 32 copies of the lowest tops. DFT tried 2 of the lowest paths, and a lower one may exist. Moves between sites and conformers are taken to be faster than the step. One calculator jumped between all these structures, which is the likely cause of any warning on its trajectory's energy.", "known_errors": ["Against 15 barriers of small molecules on Ru, Rh, Ir and NiAl, derived from measurements (three are those of functionals that match molecular beams, one of them RPBE), the mean absolute error was 0.41 eV (46% of the mean size) in rev-vdW-DF2, 0.50 (55%) in r²SCAN+rVV10, 0.35 (39%) in optB88-vdW and 0.16 (18%) in RPBE. On average rev-vdW-DF2 put the 7 from the gas 0.56 eV (77%) too low, the 5 splittings on the surface 0.29 eV (31%) too low and the 3 recombinations 0.28 eV (22%) too high. In rev-vdW-DF2, 29 differences between them of over 0.2 eV (0.87 on average) were 58% off, and 86% had the right sign. So rev-vdW-DF2 missed our pass mark (0.2 eV and 25%, with differences under 50% off and 85% right in sign). RPBE met it. Trends between faces are barely tested. No measured case had a halogen, a precursor or a large ligand, or was on Mo or a silicide.", "A random 162 steps were searched again on PET-MAD alone, about three times as hard and from another seed. In rev-vdW-DF2 its top was over 0.1 eV lower (about 14% of a typical barrier) in 24, and that much higher in 11. Only 10 of the lower ones were converged saddles that lead to the products, and those were at most 0.5 eV lower.", "As a test of the program alone, VASP made r²SCAN+rVV10 single points on the same structures for 1099 steps of smaller fragments without spin. Its barriers differed from our DFT code's by a mean 0.004 eV (0.6% of their mean size), and by at most 0.03."], "outcome": "The top is a saddle that was converged on DFT's forces, with a negative curvature along its mode. DFT relaxations from its two sides gave the structures before and after it. Those could stop at 0.05 eV/Å, so either may be a shelf and no true minimum.", "top_above_the_reactants_eV": {"rev-vdW-DF2": 0.37, "r²SCAN+rVV10": 0.42, "optB88-vdW": 0.41, "RPBE": 0.37, "range": "0.05 eV, 13% of their mean size (0.05 eV without RPBE)"}, "reaction_energy_eV": {"rev-vdW-DF2": 0.37, "r²SCAN+rVV10": 0.43, "optB88-vdW": 0.39, "RPBE": 0.35, "range": "0.08 eV, 21% of their mean size (0.06 eV without RPBE)", "signs": "agree"}, "rates": {"about": "By transition-state theory, at kT/h over the highest in free energy of the top and the two sides, with no tunnelling, diffusion or count of equivalent paths. Where two fragments meet, a constant is per site, and is to be multiplied by both coverages. The adsorbate's atoms vibrate harmonically on a rigid slab, with imaginary modes and those under 50 cm⁻¹ raised to that, which understates the entropy of what is loosely bound.", "°C": [200, 300, 400], "forward": {"rev-vdW-DF2_zero_point_change_to_the_top_eV": -0.07, "rev-vdW-DF2_prefactor_over_the_top_at_300_°C_per_s": "1.5e+13", "log10_rate_constant_per_s": {"rev-vdW-DF2": [9.9, 10.5, 11.0], "r²SCAN+rVV10": [9.4, 10.1, 10.7], "optB88-vdW": [9.6, 10.3, 10.8], "RPBE": [9.9, 10.5, 11.0], "range": [0.5, 0.4, 0.3], "range_without_RPBE": [0.5, 0.4, 0.3]}}, "backward": {"rev-vdW-DF2_zero_point_change_to_the_top_eV": -0.02, "rev-vdW-DF2_prefactor_over_the_top_at_300_°C_per_s": "6.5e+12", "log10_rate_constant_per_s": {"rev-vdW-DF2": [12.9, 12.9, 13.0], "r²SCAN+rVV10": [13.0, 13.0, 13.0], "optB88-vdW": [12.8, 12.9, 12.9], "RPBE": [12.7, 12.8, 12.8], "range": [0.3, 0.2, 0.2], "range_without_RPBE": [0.2, 0.1, 0.1]}}}, "in_rev-vdW-DF2": {"apart": {"SiH3*": "Si to 3 Ni; H to 1 Ni (×2)", "H*": "H to 2 Ni", "SiH2*": "Si to 3 Ni and 2 Si; H to 1 Ni"}, "along_the_path": {"before": {"eV_against_the_top_on_the_structures_mesh": -0.36, "parting_Si1–H3_Å": 1.66, "bonded": "Si to 3 Ni; H to 1 Ni (×2)"}, "top": {"eV_against_the_top_on_the_structures_mesh": 0.0, "parting_Si1–H3_Å": 2.37, "bonded": "Si to 3 Ni and 2 Si; H to 1 Ni (×2)"}, "after": {"eV_against_the_top_on_the_structures_mesh": -0.1, "parting_Si1–H3_Å": 2.91, "bonded": "Si to 3 Ni and 2 Si; H to 1 Ni; H to 2 Ni"}}, "at_the_top": {"bonds_to_the_slab_Å": {"Si1–Ni(s)": [2.21, 2.25, 2.43], "Si1–Si(s)": [2.92, 2.93], "H2–Ni(s)": [1.64], "H3–Ni(s)": [1.52]}, "own_bonds_Å": {"Si1–H2": 1.66, "Si1–H4": 1.5}, "bader_charge_e": 0.16, "bader_charges_e": {"Si1": 1.47, "H2": -0.5, "H3": -0.17, "H4": -0.63}, "work_function_eV": {"clean": 4.95, "with_it": 4.93}, "d_band_centre_of_the_bonded_atoms_when_clean_eV": -1.52, "largest_move_of_a_slab_atom_Å": 0.42, "wavenumbers_cm-1": "535i 145 274 310 392 466 522 680 1128 1498 1735 2114", "structure_Å": "Si1 0.00 0.00 1.06; H2 1.58 -0.11 1.55; H3 0.22 2.36 1.15; H4 -0.71 -0.82 2.10; Ni(s) -0.15 -0.15 -1.36; Si(s) 0.40 -2.33 -0.65; Si(s) -2.35 0.27 -0.66; Ni(s) 1.89 -0.65 0.04; Ni(s) -0.71 1.84 0.06"}}, "run_times": ["a search for a fragment's poses with the learned potential PET-MAD (76 atoms): 239 s on 16 vCPUs (AMD EPYC).", "a search for a step's saddles with the learned potential PET-MAD (76 atoms): 603 s on 16 vCPUs (AMD EPYC).", "rev-vdW-DF2 search for a saddle and its ends in our DFT code, with the learned potential PET-MAD choosing the steps (76 atoms): 314 s on 16 vCPUs (AMD EPYC).", "rev-vdW-DF2 relaxation of a slab in our DFT code (72 atoms): 23 s on 16 vCPUs (AMD EPYC).", "rev-vdW-DF2 single point on a slab in our DFT code, with a search for lower electronic states, 3 runs (72 to 76 atoms): 21 to 407 s each on 16 vCPUs (AMD EPYC).", "r²SCAN+rVV10 single point on a slab in our DFT code, with a search for lower electronic states, 2 runs (72 to 76 atoms): 89 to 110 s each on 16 vCPUs (AMD EPYC).", "optB88-vdW single point on a slab in our DFT code, with a search for lower electronic states, 2 runs (72 to 76 atoms): 32 to 35 s each on 16 vCPUs (AMD EPYC).", "RPBE single point on a slab in our DFT code, with a search for lower electronic states, 2 runs (72 to 76 atoms): 26 to 31 s each on 16 vCPUs (AMD EPYC).", "searches for saddles and their ends with a learned potential, and not DFT (76 atoms): 21 s on one shared H100.", "rev-vdW-DF2 force constants of an adsorbate by finite differences in our DFT code (76 atoms): 261 s on 16 vCPUs (AMD EPYC)."]}